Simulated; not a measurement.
{"formula": "Na3Li2NpO6", "space_group": "C2/m", "property": "relaxed structure and formation energy", "method": {"name": "r²SCAN", "program": "dft", "known_error": "On compounds of Pa to Cm in our tests, with or without rVV10, it missed over 50 measured formation enthalpies by 0.07 to 0.08 eV per atom and 147 volumes by 2.2% on average."}, "notes": ["A learned potential took the relaxation's first steps, and DFT finished it. No distortion of lower symmetry was looked for, except any that an order of spins or orbitals brings, so the crystal may be unstable against one.", "The values with spin–orbit coupling rest on a further run, with no atom moved. All the others leave it out. With Pa to Cm we haven't tested the coupling's effect on the formation energy against measurement, and it can differ much between functionals and between programs.", "The hull is built from a list of measured and predicted phases of these elements, in the same method. Most of those were relaxed by a learned potential and then loosely by DFT, which in a few left the potential's cell as it was.", "In our tests the cohesive energies of Th to Cm missed by up to 1 eV per atom.", "A label such as Na1 counts that element's sites, in the structure's order.", "The formation energy is relative to bcc Na, bcc Li, α-Np and O₂ molecules.", "Our list of phases has no other structure of this formula, so none was compared.", "Neptunium has no stable isotope, so this crystal is radioactive.", "Where empty 5f levels set the gap, that in r²SCAN can be far narrower than a hybrid functional's, and we haven't tested it against measurement.", "With spin–orbit coupling a gap in r²SCAN is usually too narrow, so it needn't be nearer the real one than the gap without."], "values": {"formation_energy_eV_per_atom": -2.338, "energy_above_hull_meV_per_atom": 8, "cohesive_energy_eV_per_atom": 4.65, "band_gap_eV": 1.39, "gap_is_direct": true, "least_direct_gap_eV": 1.39, "density_g_per_cm3": 5.07, "volume_Å3_per_atom": 11.35, "magnetic_order": "none", "formation_energy_with_spin_orbit_eV_per_atom": -2.374, "band_gap_with_spin_orbit_eV": 1.16, "least_direct_gap_with_spin_orbit_eV": 1.16, "dimensions_of_bonding": 3, "is_polar": false, "nearest_neighbours_Å": {"Np–O": 2.0, "Li–O": 2.18, "Na–O": 2.33}, "neighbours": {"Na1": "6 O (4 at 2.33 and 2 at 2.47 Å) [NaO₆ octahedron, angles 77 to 103°]", "Na2": "6 O (2 at 2.33, 2 at 2.40 and 2 at 2.41 Å) [NaO₆ octahedron, angles 75 to 101°]", "Li": "6 O (2 at 2.18, 2 at 2.19 and 2 at 2.23 Å) [LiO₆ octahedron, angles 80 to 96°]", "Np": "6 O (2 at 2.00 and 4 at 2.03 Å) [NpO₆ octahedron]", "O1": "1 Np at 2.00 Å, 2 Li at 2.23 Å and 3 Na (2 at 2.41 and 1 at 2.47 Å)", "O2": "1 Np at 2.03 Å, 2 Li at 2.18 and 2.19 Å and 3 Na (2 at 2.33 and 1 at 2.40 Å)"}, "shortest_distances_of_other_pairs_Å": {"Na–Na": 3.0, "Li–Li": 3.11, "Li–Np": 3.12, "Na–Li": 3.16, "Na–Np": 3.24}, "lowest_mixture_of_other_formulas": [{"formula": "Na5NpO6", "space_group": "C2/m", "share_of_atoms": 0.6, "formation_energy_eV_per_atom": -2.271, "structure_is_from": "the Materials Project"}, {"formula": "Li5NpO6", "space_group": "C2/m", "share_of_atoms": 0.4, "formation_energy_eV_per_atom": -2.458, "structure_is_by_analogy": true}], "energy_above_that_mixture_meV_per_atom": 8}, "structure": {"cell": {"a": 5.406, "b": 9.414, "c": 5.632, "beta": 108.13}, "sites": [["Na", "2a", 0, 0, 0], ["Na", "4g", 0, 0.3195, 0], ["Li", "4h", 0, 0.1681, 0.5], ["Np", "2d", 0, 0.5, 0.5], ["O", "4i", 0.2663, 0, 0.7142], ["O", "8j", 0.2263, 0.3458, 0.7125]], "relaxed_in": "r²SCAN", "before_relaxation": {"source": "a calculated one from the Alexandria database", "space_group": "C2/m", "cell": {"a": 5.49, "b": 9.535, "c": 5.717, "beta": 108.36}, "sites": [["Na", "2a", 0, 0, 0], ["Na", "4g", 0, 0.3205, 0], ["Li", "4h", 0, 0.1675, 0.5], ["Np", "2d", 0, 0.5, 0.5], ["O", "4i", 0.2668, 0, 0.7114], ["O", "8j", 0.2247, 0.3467, 0.7121]]}}, "notes_on_the_results": {"notes": ["Through its 6 O, each Na shares edges with 6 Na, 4 Li and 2 Np, and corners with 4 Li and 2 Np. Through its 6 O, Li shares edges with 6 Na, 3 Li and 3 Np, and corners with 6 Na. Through its 6 O, Np shares edges with 6 Na and 6 Li, and corners with 6 Na.", "The relaxed crystal is itself among the listed phases, one from Alexandria.", "No moments survive from a start with parallel spins.", "The band gap is direct, at a point near k = (0.42, 0.03, −0.39). The conduction bands are as low at the zone-boundary point k = (0, 1, 0.5), to within 0.01 eV. Here k is in the reciprocal axes of the conventional cell."]}, "run_times": {"relaxation_and_ground_state": ["The learned potential PET-OMat, first guess at the structure, which DFT may not use (12 atoms): 10 s on 4 vCPUs (AMD EPYC).", "r²SCAN single point, 3 runs (12 atoms): from 3 s (45 k-points) to 49 s (80 k-points, spin-polarised) on 4 vCPUs, summing to 68 s.", "r²SCAN single point (12 atoms, 80 k-points, spin-polarised): 24 s on 16 vCPUs (Intel Xeon).", "r²SCAN relaxation (12 atoms, 80 k-points, 8 steps): 58 s on 4 vCPUs (Intel Xeon).", "r²SCAN single point with band energies (12 atoms, 80 k-points, bands at 151 k-points): 6 s on 16 vCPUs (Intel Xeon).", "r²SCAN single point with band energies, 2 runs (12 atoms, 80 k-points): 11 s (bands at 41 k-points) and 14 s (bands at 34 k-points) on 4 vCPUs (Intel Xeon).", "r²SCAN+SOC single point with band energies, 2 runs (12 atoms, 45 k-points): 11 s (bands at 11 k-points) and 73 s (with a search for the band edges over many further k-points) on 16 vCPUs.", "Together these used 41 vCPU-minutes."]}}